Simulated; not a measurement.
{"series": "on hydroxylated α-Al₂O₃(0001), with 15.3 bridging OH per nm²: MF₅ binds at O–H and loses F as HF", "what_changes": "the central atom M", "about": "These values are gathered from the members' own records, and the series may have further members that aren't given here. A pair of members is compared in the methods that have both. The methods disagree on it if two put it in opposite orders, each by more than any stated margin, and it's otherwise too close to tell if one is within that margin. Signs are counted likewise. A percentage is null where the mean size is within the margin. Agreement between methods doesn't show that they're right.", "quantities": [{"quantity": "the barrier from the lowest earlier minimum on the surface to the saddle, in eV", "methods_and_checks": ["Plane-wave PAW DFT on slabs in VASP 6.6.1, with no zero-point terms. A learned potential proposed the structures, r²SCAN+rVV10 converged them, and any other method is a single point on those. This sort of step missed our check against measurements. Against 4 measured apparent activation energies, of silanes with silica's OH and of water with Al–CH₃, with zero-point terms added, r²SCAN+rVV10 was off by 0.27 eV on average (31% of their mean size), and too low in 2. On the same structures the error was 0.26 eV (30%) in HSE06-D3(BJ), 0.28 eV (33%) in rev-vdW-DF2, 0.48 eV (56%) in RPBE. Of 5 differences over 0.3 eV between those cases, r²SCAN+rVV10 had the right sign in 3, and was off by 0.45 eV (55%) on average. One reference was measured in supercritical CO₂, and one is our slope through two measured rates. No barrier of a metal precursor, or on a nitride, was checked. As a rough test of energies, one molecule's ligand exchanges in r²SCAN+rVV10 released this share of a whole cycle's measured heat, which includes the film's condensation: 72% for Al₂O₃. These checks, and any counts of repeated searches, are from calculations in our DFT code, another code. On our DFT code's structures for 81 cases, VASP's barriers and energies differed from that code's by a mean 0.016 eV in r²SCAN+rVV10 (1.4% of their mean size), by 0.009 eV or less in HSE06-D3(BJ) and RPBE (under 1%), and by 0.031 eV in rev-vdW-DF2 (3%). In the 38 quickest of 64 cases that were repeated whole, r²SCAN+rVV10's values differed by a median 0.013 eV (1%). But three of those searches ended with another path or site, and had values up to fourfold, or 1.5 eV, apart. RPBE has no dispersion term, so can put a state that dispersion binds, as it does a large adsorbed molecule, far too high. The methods' agreement is therefore also counted without it."], "members": [{"member": "Nb (monomer)", "note": "Its own record lists a doubt.", "r²SCAN+rVV10": 0.68, "HSE06-D3(BJ)": 0.78, "rev-vdW-DF2": 0.79, "RPBE": 1.06}, {"member": "Ta (monomer)", "r²SCAN+rVV10": 0.64, "HSE06-D3(BJ)": 0.73, "rev-vdW-DF2": 0.72, "RPBE": 1.19}], "agreement": {"margin": 0.03, "all methods but RPBE": {"on_each_member's_sign": {"agree": 2, "disagree": 0}, "on_each_pair's_order": {"agree": 1, "disagree": 0}}, "all methods": {"on_each_member's_sign": {"agree": 2, "disagree": 0}, "on_each_pair's_order": {"agree": 0, "disagree": 1}}, "HSE06-D3(BJ) against r²SCAN+rVV10": {"on_each_member's_sign": {"agree": 2, "disagree": 0}, "on_each_pair's_order": {"agree": 1, "disagree": 0}, "mean_difference": 0.095, "mean_absolute_difference_as_percent_of_the_mean_size": 14.4, "mean_absolute_difference_in_changes_between_members_as_percent_of_their_mean_size": 25.0}, "rev-vdW-DF2 against r²SCAN+rVV10": {"on_each_member's_sign": {"agree": 2, "disagree": 0}, "on_each_pair's_order": {"agree": 1, "disagree": 0}, "mean_difference": 0.095, "mean_absolute_difference_as_percent_of_the_mean_size": 14.4, "mean_absolute_difference_in_changes_between_members_as_percent_of_their_mean_size": 75.0}, "RPBE against r²SCAN+rVV10": {"on_each_member's_sign": {"agree": 2, "disagree": 0}, "on_each_pair's_order": {"agree": 0, "disagree": 1}, "mean_difference": 0.465, "mean_absolute_difference_as_percent_of_the_mean_size": 70.5, "mean_absolute_difference_in_changes_between_members_as_percent_of_their_mean_size": 425.0}}}, {"quantity": "the largest rise on the whole way from the reactants to the products, any desorption included, in eV", "methods_and_checks": ["Plane-wave PAW DFT on slabs in VASP 6.6.1, with no zero-point terms. A learned potential proposed the structures, r²SCAN+rVV10 converged them, and any other method is a single point on those. This sort of step missed our check against measurements. Against 4 measured apparent activation energies, of silanes with silica's OH and of water with Al–CH₃, with zero-point terms added, r²SCAN+rVV10 was off by 0.27 eV on average (31% of their mean size), and too low in 2. On the same structures the error was 0.26 eV (30%) in HSE06-D3(BJ), 0.28 eV (33%) in rev-vdW-DF2, 0.48 eV (56%) in RPBE. Of 5 differences over 0.3 eV between those cases, r²SCAN+rVV10 had the right sign in 3, and was off by 0.45 eV (55%) on average. One reference was measured in supercritical CO₂, and one is our slope through two measured rates. No barrier of a metal precursor, or on a nitride, was checked. As a rough test of energies, one molecule's ligand exchanges in r²SCAN+rVV10 released this share of a whole cycle's measured heat, which includes the film's condensation: 72% for Al₂O₃. These checks, and any counts of repeated searches, are from calculations in our DFT code, another code. On our DFT code's structures for 81 cases, VASP's barriers and energies differed from that code's by a mean 0.016 eV in r²SCAN+rVV10 (1.4% of their mean size), by 0.009 eV or less in HSE06-D3(BJ) and RPBE (under 1%), and by 0.031 eV in rev-vdW-DF2 (3%). In the 38 quickest of 64 cases that were repeated whole, r²SCAN+rVV10's values differed by a median 0.013 eV (1%). But three of those searches ended with another path or site, and had values up to fourfold, or 1.5 eV, apart. RPBE has no dispersion term, so can put a state that dispersion binds, as it does a large adsorbed molecule, far too high. The methods' agreement is therefore also counted without it."], "members": [{"member": "Nb (monomer)", "note": "Its own record lists a doubt.", "r²SCAN+rVV10": 0.76, "HSE06-D3(BJ)": 0.78, "rev-vdW-DF2": 0.79, "RPBE": 1.06}, {"member": "Ta (monomer)", "r²SCAN+rVV10": 0.76, "HSE06-D3(BJ)": 0.73, "rev-vdW-DF2": 0.72, "RPBE": 1.19}], "agreement": {"margin": 0.03, "all methods but RPBE": {"on_each_member's_sign": {"agree": 2, "disagree": 0}, "on_each_pair's_order": {"agree": 0, "disagree": 0, "too_close_to_tell": 1}}, "all methods": {"on_each_member's_sign": {"agree": 2, "disagree": 0}, "on_each_pair's_order": {"agree": 0, "disagree": 1}}, "HSE06-D3(BJ) against r²SCAN+rVV10": {"on_each_member's_sign": {"agree": 2, "disagree": 0}, "on_each_pair's_order": {"agree": 0, "disagree": 0, "too_close_to_tell": 1}, "mean_difference": -0.005, "mean_absolute_difference_as_percent_of_the_mean_size": 3.3, "mean_absolute_difference_in_changes_between_members_as_percent_of_their_mean_size": null}, "rev-vdW-DF2 against r²SCAN+rVV10": {"on_each_member's_sign": {"agree": 2, "disagree": 0}, "on_each_pair's_order": {"agree": 0, "disagree": 0, "too_close_to_tell": 1}, "mean_difference": -0.005, "mean_absolute_difference_as_percent_of_the_mean_size": 4.6, "mean_absolute_difference_in_changes_between_members_as_percent_of_their_mean_size": null}, "RPBE against r²SCAN+rVV10": {"on_each_member's_sign": {"agree": 2, "disagree": 0}, "on_each_pair's_order": {"agree": 0, "disagree": 0, "too_close_to_tell": 1}, "mean_difference": 0.365, "mean_absolute_difference_as_percent_of_the_mean_size": 48.0, "mean_absolute_difference_in_changes_between_members_as_percent_of_their_mean_size": null}}}, {"quantity": "the saddle's energy from the gas, in eV", "methods_and_checks": ["Plane-wave PAW DFT on slabs in VASP 6.6.1, with no zero-point terms. A learned potential proposed the structures, r²SCAN+rVV10 converged them, and any other method is a single point on those. This sort of step missed our check against measurements. Against 4 measured apparent activation energies, of silanes with silica's OH and of water with Al–CH₃, with zero-point terms added, r²SCAN+rVV10 was off by 0.27 eV on average (31% of their mean size), and too low in 2. On the same structures the error was 0.26 eV (30%) in HSE06-D3(BJ), 0.28 eV (33%) in rev-vdW-DF2, 0.48 eV (56%) in RPBE. Of 5 differences over 0.3 eV between those cases, r²SCAN+rVV10 had the right sign in 3, and was off by 0.45 eV (55%) on average. One reference was measured in supercritical CO₂, and one is our slope through two measured rates. No barrier of a metal precursor, or on a nitride, was checked. As a rough test of energies, one molecule's ligand exchanges in r²SCAN+rVV10 released this share of a whole cycle's measured heat, which includes the film's condensation: 72% for Al₂O₃. These checks, and any counts of repeated searches, are from calculations in our DFT code, another code. On our DFT code's structures for 81 cases, VASP's barriers and energies differed from that code's by a mean 0.016 eV in r²SCAN+rVV10 (1.4% of their mean size), by 0.009 eV or less in HSE06-D3(BJ) and RPBE (under 1%), and by 0.031 eV in rev-vdW-DF2 (3%). In the 38 quickest of 64 cases that were repeated whole, r²SCAN+rVV10's values differed by a median 0.013 eV (1%). But three of those searches ended with another path or site, and had values up to fourfold, or 1.5 eV, apart. RPBE has no dispersion term, so can put a state that dispersion binds, as it does a large adsorbed molecule, far too high. The methods' agreement is therefore also counted without it."], "members": [{"member": "Nb (monomer)", "note": "Its own record lists a doubt.", "r²SCAN+rVV10": -1.25, "HSE06-D3(BJ)": -1.12, "rev-vdW-DF2": -0.93, "RPBE": 0.63}, {"member": "Ta (monomer)", "r²SCAN+rVV10": -1.39, "HSE06-D3(BJ)": -1.29, "rev-vdW-DF2": -1.05, "RPBE": 0.51}], "agreement": {"margin": 0.03, "all methods but RPBE": {"on_each_member's_sign": {"agree": 2, "disagree": 0}, "on_each_pair's_order": {"agree": 1, "disagree": 0}}, "all methods": {"on_each_member's_sign": {"agree": 0, "disagree": 2}, "on_each_pair's_order": {"agree": 1, "disagree": 0}}, "HSE06-D3(BJ) against r²SCAN+rVV10": {"on_each_member's_sign": {"agree": 2, "disagree": 0}, "on_each_pair's_order": {"agree": 1, "disagree": 0}, "mean_difference": 0.115, "mean_absolute_difference_as_percent_of_the_mean_size": 8.7, "mean_absolute_difference_in_changes_between_members_as_percent_of_their_mean_size": 21.4}, "rev-vdW-DF2 against r²SCAN+rVV10": {"on_each_member's_sign": {"agree": 2, "disagree": 0}, "on_each_pair's_order": {"agree": 1, "disagree": 0}, "mean_difference": 0.33, "mean_absolute_difference_as_percent_of_the_mean_size": 25.0, "mean_absolute_difference_in_changes_between_members_as_percent_of_their_mean_size": 14.3}, "RPBE against r²SCAN+rVV10": {"on_each_member's_sign": {"agree": 0, "disagree": 2}, "on_each_pair's_order": {"agree": 1, "disagree": 0}, "mean_difference": 1.89, "mean_absolute_difference_as_percent_of_the_mean_size": 143.2, "mean_absolute_difference_in_changes_between_members_as_percent_of_their_mean_size": 14.3}}}, {"quantity": "the adsorption energy, in eV", "methods_and_checks": ["Plane-wave PAW DFT on slabs in VASP 6.6.1, with no zero-point terms. A learned potential proposed the structures, r²SCAN+rVV10 converged them, and any other method is a single point on those. This sort of step missed our check against measurements. Against 4 measured apparent activation energies, of silanes with silica's OH and of water with Al–CH₃, with zero-point terms added, r²SCAN+rVV10 was off by 0.27 eV on average (31% of their mean size), and too low in 2. On the same structures the error was 0.26 eV (30%) in HSE06-D3(BJ), 0.28 eV (33%) in rev-vdW-DF2, 0.48 eV (56%) in RPBE. Of 5 differences over 0.3 eV between those cases, r²SCAN+rVV10 had the right sign in 3, and was off by 0.45 eV (55%) on average. One reference was measured in supercritical CO₂, and one is our slope through two measured rates. No barrier of a metal precursor, or on a nitride, was checked. As a rough test of energies, one molecule's ligand exchanges in r²SCAN+rVV10 released this share of a whole cycle's measured heat, which includes the film's condensation: 72% for Al₂O₃. These checks, and any counts of repeated searches, are from calculations in our DFT code, another code. On our DFT code's structures for 81 cases, VASP's barriers and energies differed from that code's by a mean 0.016 eV in r²SCAN+rVV10 (1.4% of their mean size), by 0.009 eV or less in HSE06-D3(BJ) and RPBE (under 1%), and by 0.031 eV in rev-vdW-DF2 (3%). In the 38 quickest of 64 cases that were repeated whole, r²SCAN+rVV10's values differed by a median 0.013 eV (1%). But three of those searches ended with another path or site, and had values up to fourfold, or 1.5 eV, apart. RPBE has no dispersion term, so can put a state that dispersion binds, as it does a large adsorbed molecule, far too high. The methods' agreement is therefore also counted without it."], "members": [{"member": "Nb (monomer)", "note": "Its own record lists a doubt. In its adsorbed state a bond of the surface's own has already changed.", "r²SCAN+rVV10": -1.92, "HSE06-D3(BJ)": -1.9, "rev-vdW-DF2": -1.72, "RPBE": -0.43}, {"member": "Ta (monomer)", "note": "In its adsorbed state a bond of the surface's own has already changed.", "r²SCAN+rVV10": -2.03, "HSE06-D3(BJ)": -2.03, "rev-vdW-DF2": -1.76, "RPBE": -0.68}], "agreement": {"margin": 0.03, "all methods but RPBE": {"on_each_member's_sign": {"agree": 2, "disagree": 0}, "on_each_pair's_order": {"agree": 1, "disagree": 0}}, "all methods": {"on_each_member's_sign": {"agree": 2, "disagree": 0}, "on_each_pair's_order": {"agree": 1, "disagree": 0}}, "HSE06-D3(BJ) against r²SCAN+rVV10": {"on_each_member's_sign": {"agree": 2, "disagree": 0}, "on_each_pair's_order": {"agree": 1, "disagree": 0}, "mean_difference": 0.01, "mean_absolute_difference_as_percent_of_the_mean_size": 0.5, "mean_absolute_difference_in_changes_between_members_as_percent_of_their_mean_size": 18.2}, "rev-vdW-DF2 against r²SCAN+rVV10": {"on_each_member's_sign": {"agree": 2, "disagree": 0}, "on_each_pair's_order": {"agree": 1, "disagree": 0}, "mean_difference": 0.235, "mean_absolute_difference_as_percent_of_the_mean_size": 11.9, "mean_absolute_difference_in_changes_between_members_as_percent_of_their_mean_size": 63.6}, "RPBE against r²SCAN+rVV10": {"on_each_member's_sign": {"agree": 2, "disagree": 0}, "on_each_pair's_order": {"agree": 1, "disagree": 0}, "mean_difference": 1.42, "mean_absolute_difference_as_percent_of_the_mean_size": 71.9, "mean_absolute_difference_in_changes_between_members_as_percent_of_their_mean_size": 127.3}}}, {"quantity": "the reaction energy, in eV", "methods_and_checks": ["Plane-wave PAW DFT on slabs in VASP 6.6.1, with no zero-point terms. A learned potential proposed the structures, r²SCAN+rVV10 converged them, and any other method is a single point on those. This sort of step missed our check against measurements. Against 4 measured apparent activation energies, of silanes with silica's OH and of water with Al–CH₃, with zero-point terms added, r²SCAN+rVV10 was off by 0.27 eV on average (31% of their mean size), and too low in 2. On the same structures the error was 0.26 eV (30%) in HSE06-D3(BJ), 0.28 eV (33%) in rev-vdW-DF2, 0.48 eV (56%) in RPBE. Of 5 differences over 0.3 eV between those cases, r²SCAN+rVV10 had the right sign in 3, and was off by 0.45 eV (55%) on average. One reference was measured in supercritical CO₂, and one is our slope through two measured rates. No barrier of a metal precursor, or on a nitride, was checked. As a rough test of energies, one molecule's ligand exchanges in r²SCAN+rVV10 released this share of a whole cycle's measured heat, which includes the film's condensation: 72% for Al₂O₃. These checks, and any counts of repeated searches, are from calculations in our DFT code, another code. On our DFT code's structures for 81 cases, VASP's barriers and energies differed from that code's by a mean 0.016 eV in r²SCAN+rVV10 (1.4% of their mean size), by 0.009 eV or less in HSE06-D3(BJ) and RPBE (under 1%), and by 0.031 eV in rev-vdW-DF2 (3%). In the 38 quickest of 64 cases that were repeated whole, r²SCAN+rVV10's values differed by a median 0.013 eV (1%). But three of those searches ended with another path or site, and had values up to fourfold, or 1.5 eV, apart. RPBE has no dispersion term, so can put a state that dispersion binds, as it does a large adsorbed molecule, far too high. The methods' agreement is therefore also counted without it."], "members": [{"member": "Nb (monomer)", "note": "Its own record lists a doubt.", "r²SCAN+rVV10": -1.43, "HSE06-D3(BJ)": -1.56, "rev-vdW-DF2": -1.25, "RPBE": -0.23}, {"member": "Ta (monomer)", "r²SCAN+rVV10": -1.56, "HSE06-D3(BJ)": -1.7, "rev-vdW-DF2": -1.35, "RPBE": -0.33}], "agreement": {"margin": 0.03, "all methods but RPBE": {"on_each_member's_sign": {"agree": 2, "disagree": 0}, "on_each_pair's_order": {"agree": 1, "disagree": 0}}, "all methods": {"on_each_member's_sign": {"agree": 2, "disagree": 0}, "on_each_pair's_order": {"agree": 1, "disagree": 0}}, "HSE06-D3(BJ) against r²SCAN+rVV10": {"on_each_member's_sign": {"agree": 2, "disagree": 0}, "on_each_pair's_order": {"agree": 1, "disagree": 0}, "mean_difference": -0.135, "mean_absolute_difference_as_percent_of_the_mean_size": 9.0, "mean_absolute_difference_in_changes_between_members_as_percent_of_their_mean_size": 7.7}, "rev-vdW-DF2 against r²SCAN+rVV10": {"on_each_member's_sign": {"agree": 2, "disagree": 0}, "on_each_pair's_order": {"agree": 1, "disagree": 0}, "mean_difference": 0.195, "mean_absolute_difference_as_percent_of_the_mean_size": 13.0, "mean_absolute_difference_in_changes_between_members_as_percent_of_their_mean_size": 23.1}, "RPBE against r²SCAN+rVV10": {"on_each_member's_sign": {"agree": 2, "disagree": 0}, "on_each_pair's_order": {"agree": 1, "disagree": 0}, "mean_difference": 1.21, "mean_absolute_difference_as_percent_of_the_mean_size": 81.3, "mean_absolute_difference_in_changes_between_members_as_percent_of_their_mean_size": 23.1}}}]}